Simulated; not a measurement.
{"formula": "NpCm2O6", "space_group": "P-3m1", "property": "refractive index and optical absorption", "method": {"name": "r²SCAN by independent particles, moved to HSE06's gap, without excitons, local fields, phonons or spin–orbit coupling", "program": "dft", "known_error": "In our test on PbTe, whose gap spin–orbit coupling nearly closes, this method falsely made it a solar cell of 28% efficiency."}, "notes": ["Spin–orbit coupling, which is left out, splits a partly filled f shell, and may change the gap and this spectrum markedly.", "The onsets share the error of HSE06's gap. In our tests on four magnetic dioxides of actinides, HSE06 missed the measured gap by 0.3 eV on average.", "The remaining notes are on the crystal's structure and ground state.", "Nearly all the compounds of Cm from which the hull is built are copies of like elements' compounds, so a missing competing phase is likelier than usual.", "A partly filled 5f shell has several states in r²SCAN, and a calculation can end in one that is up to 0.1 eV per atom above the lowest, with another gap and another ranking of the magnetic orders.", "The ground state's moments on neptunium are the spins alone, without the orbital moments that spin–orbit coupling brings. The real moments on neptunium, and their order, may be quite different, or they may vanish.", "r²SCAN puts the filled 5f levels of neptunium too high and the empty ones too low, so the real gap may be much wider than r²SCAN's, as it was by 1.5 to 2 eV in our tests of three dioxides.", "The ground state's two gaps alone don't show whether spin–orbit coupling has inverted the bands.", "With spin–orbit coupling a gap in r²SCAN is usually too narrow, unless the bands are inverted, so it needn't be nearer the real one than the gap without.", "r²SCAN can choose the wrong magnetic order, or give one to a crystal that really has none."], "caution": "Some of these results are doubtful; see the notes after them.", "structure": {"cell": {"a": 3.907, "c": 9.246}, "sites": [["Np", "1a", 0, 0, 0], ["Cm", "2d", "1/3", "2/3", 0.3385], ["O", "2c", 0, 0, 0.2108], ["O", "2d", "1/3", "2/3", 0.0569], ["O", "2d", "1/3", "2/3", 0.5941]], "relaxed_in": "r²SCAN", "starting_structure": "a guess, made by putting other elements into another crystal's structure, with its cell estimated from like compounds, by learned potentials and a fit to DFT's volumes"}, "values": {"refractive_index_at_long_wavelengths": 2.5, "electronic_permittivity": 6.24, "refractive_index_at_589_nm": 2.65, "refractive_index_at_589_nm_by_polarisation": {"across c": 2.75, "along c": 2.45}, "birefringence_at_long_wavelengths": 0.261, "birefringence_at_589_nm": 1.172, "abbe_number": null, "onset_of_direct_absorption_at_1_per_μm_eV": 1.98, "onset_above_band_gap_eV": 0.0, "onset_of_direct_absorption_at_10_per_μm_eV": 2.02, "direct_absorption_at_589_nm_per_μm": 22, "efficiency_of_an_ideal_solar_cell_0.5_μm_thick_by_direct_absorption_percent": 23.0}, "ground_state": {"method": "r²SCAN", "program": "dft", "energy_above_hull_meV_per_atom": 0, "magnetic_order": "antiferromagnetic", "kind_of_order_is_decided_in_this_method": false}, "notes_on_the_results": {"notes": ["Spin–orbit coupling takes much of r²SCAN's gap, so this spectrum, which lacks it, may be far from the real one.", "Every transition is moved up by 1.33 eV, which makes the least direct gap 1.98 eV, as in HSE06. That is also its band gap.", "The transition across r²SCAN's least direct gap is weak: its Kane energy 2|p|²/m is 0.07 eV, as a mean over polarisations (0.02 across c and 0.17 along c). That is summed over the 2 transitions within about 0.03 eV of the lowest. No transition at that point up to 3.0 eV higher has a mean Kane energy of 1 eV. But absorption is strong just above that gap, so the transition across the least direct gap doesn't describe the edge.", "The polarisations' onsets lie close together: their spread, from where one reaches 1 per μm to where all do, is 0.01 eV.", "Up to 9 eV, the mean ε₂, smoothed by 0.1 eV, has 5 peaks, of which the lowest in energy and the most prominent are 3.1 at 2.1 eV, 4.6 at 4.0 eV, 4.3 at 5.0 eV and 4.5 at 8.1 eV.", "Light of 589 nm lies above the direct gap, so the index there is the real part of a complex one, which we haven't tested and which can change fast with the wavelength. The mean index doesn't rise from 656 nm to 486, where it is 2.91 and 2.76, so it has no Abbe number.", "Sunlight (AM1.5G) offers 15.0 mA/cm² above the band gap of 1.98 eV, of which a film 500 nm thick on a mirror, with no reflection at its front, absorbs 14.8. With only the radiative loss of a perfect absorber with that gap, a film's efficiency would be 23.0%. That is as uncertain as the absorption near the edge.", "The shift exceeds the gap that it corrects, so the strength of the absorption near the edge is uncertain. Where that absorption is strong, the index is uncertain too, even at long wavelengths. In a magnet one shift for all transitions is crude, and those within an ion's own shell, which colour many such crystals, are missing. Its magnetic order, with its orbitals, has less symmetry than the given structure, and so adds to any difference between polarisations. Domains, or warmth, would average that part out. With Np and Cm, spin–orbit coupling could lower the edge by anything from almost nothing to about 1.2 eV, and no value from this spectrum is corrected for that. If p, d or f levels of Np and Cm form a band edge, spin–orbit coupling mixes them, which can brighten a weak or forbidden transition, though not one that parity forbids. r²SCAN misplaces the f levels of Np and Cm, so the transitions from or to them are unreliable.", "The order of its spins splits polarisations that the given structure makes alike, so the spread of the onsets is unsure, and the birefringence may owe something to that order.", "The remaining notes are on the crystal's structure and ground state.", "The magnetic order is undecided, since the lowest states are too close to rank with confidence.", "The gap depends on the order: in r²SCAN and on the same k-points, another state, with a net moment of 15.0 μB per formula unit, has a gap that is 0.28 eV narrower.", "In its magnetic order, a distortion strains the crystal by up to 3.0% and shifts atoms by up to 0.05 Å, which is averaged out in the structure that is given."]}, "run_times": {"this_property": ["HSE06 single point with band energies, 2 runs (18 atoms, 36 k-points, bands at 7 k-points, spin-polarised): 12 to 14 min each on 16 vCPUs (Intel Xeon).", "PBEsol+U single point, 2 runs (18 atoms, 18 k-points, spin-polarised): 41 to 53 s each on 4 vCPUs (Intel Xeon).", "PBEsol+U search for the lowest filling of the orbitals (18 atoms, 18 k-points, spin-polarised, light settings): 8.3 min on 4 vCPUs (Intel Xeon).", "r²SCAN single point with independent-particle optics, 2 runs (18 atoms, 200 k-points, spin-polarised): 78 s (1 k-point for the optics, 96 empty bands) and 31 min (126 empty bands, k·p interpolation between the k-points) on 16 vCPUs (Intel Xeon).", "Together these used 16 vCPU-hours."]}}